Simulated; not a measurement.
{"formula": "Sc8Ru2In", "space_group": "Imm2", "property": "plasma frequency and Fermi velocity", "method": {"name": "r²SCAN", "program": "The DFT code and BoltzTraP2 26.3.1", "known_error": "In our tests on 28 metals, its plasma frequencies missed the measured ones by 13% in the median and were mostly too high, most of all in the magnets Fe and FeSn, at 1.7 and 2.6 times the measured."}, "notes": ["BoltzTraP2 interpolated the bands from 408 irreducible k-points. The sums over the Fermi surface are at 300 K, without spin–orbit coupling. The plasma frequency is Drude's, unscreened. All electrons are taken to have one mean free path λ, which isn't calculated. Correlations that make electrons heavier are left out."], "structure": {"cell": {"a": 4.934, "b": 14.73, "c": 6.462}, "sites": [["Sc", "2a", 0, 0, 0], ["Sc", "2b", 0, 0.5, 0.239], ["Sc", "4d", 0, 0.172, 0.651], ["Sc", "4d", 0, 0.2088, 0.1146], ["Sc", "4d", 0, 0.3867, 0.7888], ["Ru", "4d", 0, 0.3297, 0.4158], ["In", "2a", 0, 0, 0.4406]], "relaxed_in": "r²SCAN", "starting_structure": "a calculated one from the Alexandria database"}, "values": {"plasma_frequency_eV": 1.73, "rms_fermi_velocity_1e5_m_per_s": 1.91, "resistivity_times_mean_free_path_1e-16_ohm_m2": 33.6, "lowest_plasma_frequency_eV": 1.19, "highest_plasma_frequency_eV": 1.98, "resistivity_times_mean_free_path_along_best_axis_1e-16_ohm_m2": 26.7, "resistivity_times_mean_free_path_along_worst_axis_1e-16_ohm_m2": 63.0}, "ground_state": {"method": "r²SCAN", "program": "dft", "energy_above_hull_meV_per_atom": 49, "magnetic_order": "none"}, "notes_on_the_results": {"notes": ["The plasma frequency is 1.98 eV along c, 1.90 along a and 1.19 along b, with a root mean square of 1.73. On their own k-mesh, these sums have 0.67 states per eV and atom at the Fermi level.", "The resistivity times λ is 26.7 × 10⁻¹⁶ Ω m² along a, 27.7 along c and 63.0 along b, with a harmonic mean of 33.6."]}, "run_times": {"this_property": ["r²SCAN single point with band energies, 5 runs (11 atoms, 200 k-points): from 15 s (bands at 65 k-points) to 34 s (bands at 408 k-points) on 16 vCPUs (AMD EPYC), summing to 2.2 min.", "BoltzTraP2, band interpolation and Boltzmann transport, 3 runs (11 atoms, 6 bands): from 3 s (65 irreducible k-points) to 4 s (408 irreducible k-points) on 4 vCPUs (AMD EPYC), summing to 10 s.", "Together these used 36 vCPU-minutes."]}}